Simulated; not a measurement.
{"formula": "HfZr2Fe9", "space_group": "R-3m", "property": "orbital make-up of the electronic states", "method": {"name": "r²SCAN, with Löwdin's projections of the states", "program": "our DFT code", "known_error": "In our tests on 61 crystals, our DFT code and VASP agreed within 0.05 eV on a centre and 1 point on a share nine times in ten, but another choice of orbitals often changes a share by 10 to 60% of itself, and typically moves a centre by 0.1 eV, or by 0.3 for an early metal's d and 0.7 for a metal's p."}, "notes": ["Our DFT code projects the states on free atoms' orbitals, made orthogonal by Löwdin's method, and our own script averages over energy, so counts and shares are approximate.", "A shell's centre is the mean energy of the middle 80% of its filled states, over all its element's atoms, and its marks are the means around their 10% and 90% points. Its count includes its share of the bonds, so a formally empty shell has one too.", "Energies are from the Fermi level, and states are counted down to −12 eV, or −17 for Hf 5d and Zr 4d. A shell may have gaps between its marks, so its centre is a mean and needn't be a level. Weight in a distant band can pull a mark far out, and the centre too.", "Densities of states are of both spins, and are converged to about 5%, except beside narrow peaks and in dips. Those at the Fermi level are averaged over about 0.1 eV, so beside a steep edge they take in its tail.", "The rest of the states lies in shells that aren't named, such as most elements' outer s, or in no orbital, as between the atoms. Most metals' empty p shells aren't projected on, so their neighbours' counts and shares take in part of that weight.", "These states are calculated without spin–orbit coupling, which would split Hf 5d.", "The remaining notes are on the crystal's structure and ground state.", "r²SCAN puts the magnetic metals Cr, Fe and Co too low in energy beside many of their compounds, so one that has been made can seem unstable, most of all where that element is among its competing phases.", "r²SCAN can give a metal moments that are too large, or that the real one lacks, and can choose the wrong order."], "values": {"filled_shells": {"Hf 5d": {"electrons_per_atom": 3.1, "centre_eV": -2.42, "lower_mark_eV": -4.7, "upper_mark_eV": -0.7}, "Zr 4d": {"electrons_per_atom": 3.2, "centre_eV": -2.31, "lower_mark_eV": -4.4, "upper_mark_eV": -0.8}, "Fe 3d": {"electrons_per_atom": 6.8, "centre_eV": -2.47, "lower_mark_eV": -4.3, "upper_mark_eV": -0.9}}, "states_at_the_fermi_level_per_eV_per_atom": 0.4, "mean_states_per_eV_per_atom_in_ranges_from_the_fermi_level": {"−1.5 to 0 eV": 1.21, "−0.3 to 0 eV": 0.47, "0 to 0.3 eV": 0.42, "0 to 1.5 eV": 0.86}, "shares_at_the_fermi_level_percent": {"Fe 3d": 57, "Zr 4d": 14, "Hf 5d": 7, "the rest": 21}, "states_at_the_fermi_level_per_eV_per_atom_of_its_element": {"Hf 5d": 0.35, "Zr 4d": 0.34, "Fe 3d": 0.31}}, "structure": {"cell": {"a": 4.954, "c": 23.991}, "sites": [["Hf", "3a", 0, 0, 0], ["Zr", "6c", 0, 0, 0.1416], ["Fe", "3b", 0, 0, 0.5], ["Fe", "6c", 0, 0, 0.333], ["Fe", "18h", 0.166, 0.834, 0.2504]], "relaxed_in": "r²SCAN", "starting_structure": "a calculated one from the Alexandria database"}, "ground_state": {"method": "r²SCAN", "program": "our DFT code", "energy_above_hull_meV_per_atom": 39, "magnetic_order": "ferrimagnetic"}, "notes_on_the_results": {"notes": ["Within 1.5 eV of the Fermi level the density of states, per eV and atom and averaged over about 0.1 eV, is highest (1.87) at −1.10 eV. Within 1.5 eV of the Fermi level it is lowest (0.39) at +0.05 eV."]}, "run_times": {"this_property": ["Our DFT code, r²SCAN single point with density of states (12 atoms, 9×9×9 k-mesh, 16×16×16 k-mesh for the density of states, spin-polarised): 94 s on 16 vCPUs (AMD EPYC)."]}}